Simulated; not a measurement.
{"formula": "Mg2MnNi2", "space_group": "Immm", "property": "relaxed structure and formation energy", "method": {"name": "r²SCAN", "program": "dft", "known_error": "On magnetic metals in our tests, it missed measured formation enthalpies by 0.08 eV per atom and volumes by 2% on average. Its competing phases and elements may have used any of our builds. Put on one zero, their energies agreed within 0.13 meV per atom in nine of ten, but about one magnetic run in fifty ended in another state."}, "notes": ["A learned potential took the relaxation's first steps, and DFT finished it. No distortion of lower symmetry was looked for, except any that an order of spins or orbitals brings, so the crystal may be unstable against one.", "The hull is built from a list of measured and predicted phases of these elements, in the same method. Most of those were relaxed by a learned potential and then loosely by DFT, which in a few left the potential's cell as it was.", "In our tests the cohesive energies of 22 transition metals missed by 0.4 eV per atom on average, and a compound carries its elements' errors in proportion.", "The states at the Fermi level are averaged over about 0.1 eV.", "The formation energy is relative to hcp Mg, antiferromagnetic δ-Mn (lower in r²SCAN than its usual form) and ferromagnetic fcc Ni.", "Our list of phases has no other structure of this formula, so none was compared.", "r²SCAN can give a metal moments that are too large, or that the real one lacks, and can choose the wrong order."], "structure": {"cell": {"a": 3.914, "b": 5.085, "c": 7.609}, "sites": [["Mg", "4i", 0, 0, 0.2968], ["Mn", "2b", 0, 0.5, 0.5], ["Ni", "4g", 0, 0.275, 0]], "relaxed_in": "r²SCAN", "before_relaxation": {"source": "a calculated one from the Alexandria database", "space_group": "Immm", "cell": {"a": 3.963, "b": 5.034, "c": 7.65}, "sites": [["Mg", "4i", 0, 0, 0.2986], ["Mn", "2b", 0, 0.5, 0.5], ["Ni", "4g", 0, 0.269, 0]]}}, "values": {"formation_energy_eV_per_atom": -0.103, "energy_above_hull_meV_per_atom": 87, "cohesive_energy_eV_per_atom": 3.29, "band_gap_eV": 0.0, "states_at_fermi_level_per_eV_per_atom": 0.44, "unenhanced_sommerfeld_coefficient_mJ_per_K2_per_mol_of_atoms": 1.04, "density_g_per_cm3": 4.84, "volume_Å3_per_atom": 15.15, "magnetic_order": "ferromagnetic", "kind_of_order_is_decided_in_this_method": true, "net_moment_μB_per_formula_unit": 4.13, "dimensions_of_bonding": 3, "is_polar": false, "nearest_neighbours_Å": {"Ni–Ni": 2.29, "Mn–Ni": 2.41, "Mg–Ni": 2.66}, "neighbours": {"Mg": "6 Ni (2 at 2.66 and 4 at 2.74 Å), 4 Mn (2 at 2.98 and 2 at 2.99 Å) and 5 Mg (1 at 3.09 and 4 at 3.29 Å)", "Mn": "4 Ni at 2.41 Å and 8 Mg (4 at 2.98 and 4 at 2.99 Å)", "Ni": "2 Ni at 2.29 and 2.80 Å, 2 Mn at 2.41 Å and 6 Mg (2 at 2.66 and 4 at 2.74 Å)"}, "shortest_distances_of_other_pairs_Å": {"Mn–Mn": 3.91}, "lowest_mixture_of_other_formulas": [{"formula": "Mg2Ni", "space_group": "P6_222", "share_of_atoms": 0.6, "formation_energy_eV_per_atom": -0.123, "structure_is_from": "the Materials Project"}, {"formula": "MnNi", "space_group": "Pm-3m", "share_of_atoms": 0.4, "formation_energy_eV_per_atom": -0.292, "structure_is_from": "the Materials Project"}], "energy_above_that_mixture_meV_per_atom": 87}, "run_times": {"relaxation_and_ground_state": ["The learned potential PET-OMat, first guess at the structure, which DFT may not use (5 atoms): 15 s on 4 vCPUs (AMD EPYC).", "r²SCAN single point, 8 runs (spin-polarised): from 9 s (5 atoms, 144 k-points) to 41 s (5 atoms, 1,536 k-points) on 4 vCPUs (Intel Xeon), summing to 2.6 min.", "r²SCAN single point, 8 runs (spin-polarised): from 7 s (10 atoms, 288 k-points, light settings) to 41 s (20 atoms, 192 k-points, light settings) on 16 vCPUs, summing to 2.6 min.", "r²SCAN relaxation, 7 runs (spin-polarised): from 10 s (5 atoms, 576 k-points, 5 steps) to 26 s (20 atoms, 120 k-points, 5 steps) on 16 vCPUs, summing to 1.8 min.", "r²SCAN single point with band energies (5 atoms, 1,536 k-points, bands at 514 k-points, spin-polarised): 11 s on 16 vCPUs (AMD EPYC).", "Together these used 86 vCPU-minutes."]}}